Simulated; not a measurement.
{"formula": "AlNbO4", "space_group": "C2/m", "property": "point defect", "of": {"defect": "F on O's site", "site": ["O", "4i", 0.3651, 0, 0.8056]}, "method": {"name": "r²SCAN supercell at one k-point, searched from several starting structures in PBEsol, relaxed in VASP, given its energies by single points in our DFT code, corrected for its size, and set against HSE06's band edges", "program": "VASP 6.6.1 for the supercells' structures, with our DFT code for their energies, our DFT code for the band edges and the permittivity, and pydefect 0.10.1 for the correction", "known_error": "Twenty donors' levels were 0.15 eV from measured ones on average, but the seven deeper than 0.1 eV were 0.4 off and the worst 1.4; formation energies were 0.5 eV off for Schottky and Frenkel pairs, nearly all in halides, and a like calculation of neutral oxygen vacancies was 0.8 eV off. All those tests but the oxygen vacancies' had VASP's energies for the supercells, and not our DFT code's. The cells weren't relaxed again in our DFT code, which would usually change the energies only slightly. A capture's relaxation and emission peak are more sensitive to that."}, "notes": ["Only the nearest neighbours are listed, so longer bonds may be left out. In such a compound of Nb, HSE06's gap may be too wide as well as too narrow, and the levels' depths err with it. The edges' error also passes into the formation energies of charged states, and of those with a shallow or localised carrier.", "The remaining notes are on the crystal's structure and ground state.", "A crystal with this formula and space group has been made, but this one began from another, predicted structure, and needn't have the same arrangement of atoms.", "In a wide-gap oxide of Ti, V, Nb, Ta, Mo or W, the gap in r²SCAN is typically 0 to 15% below the measured edge of absorption, by our tests."], "caution": "Some of these results are doubtful; see the notes after them.", "values": {"host_band_gap_eV": 4.67, "stable_charges": [1, 0], "further_charges_may_be_stable": true, "transition_levels": [{"charges": "+1/0", "above_valence_band_eV": 3.71, "below_conduction_band_eV": 0.96, "kind": "electron localised at the defect"}], "formation_energy_with_fermi_level_at_valence_band_top_eV": {"+1": -3.3, "0": 0.41}, "formation_energy_with_fermi_level_in_mid_gap_eV": -0.97, "growth_for_these_energies": {"favours_the_defect": "most", "chemical_potentials_from_elements_at_0_K_eV": {"F": -4.0, "O": -3.2}, "in_equilibrium_with": ["the phases into which the crystal would decompose, in its place", "solid Al₂O₃ from the Materials Project", "solid Nb₂O₅ from the Materials Project", "solid AlF₃ from the Materials Project", "solid Nb₁₂O₂₉ from the Materials Project"]}, "unpaired_electrons": {"+1": 0, "0": 1}, "capture_of_a_carrier": {"charge_before": 0, "captures": "hole", "zero_phonon_line_eV": 3.71, "relaxation_energy_eV": 0.95, "mean_phonon_energy_meV": 87, "huang_rhys_factor": 10.8, "classical_barrier_to_nonradiative_capture_eV": 2.02, "emission_peak_if_radiative_eV": 2.77, "emission_width_at_300_K_eV": 0.7}}, "structure": {"cell": {"a": 11.828, "b": 3.769, "c": 6.611, "beta": 105.91}, "sites": [["Al", "4i", 0.0994, 0, 0.1814], ["Nb", "4i", 0.1905, 0, 0.7521], ["O", "4i", 0.0624, 0, 0.8778], ["O", "4i", 0.1291, 0, 0.4748], ["O", "4i", 0.2659, 0, 0.1721], ["O", "4i", 0.3651, 0, 0.8056]], "relaxed_in": "r²SCAN", "starting_structure": "a calculated one from the Materials Project"}, "ground_state": {"method": "r²SCAN", "program": "our DFT code", "energy_above_hull_meV_per_atom": 51, "magnetic_order": "none"}, "notes_on_the_results": {"notes": ["Charges from +1 to −1 were calculated, in a supercell of 96 atoms whose images lie 10.0 Å apart. There, at one mean-value k-point, away from Γ, VASP relaxed twelve defect structures with PBEsol, and then, with r²SCAN, the best at each charge that the defect held. A relaxation stops, often at its first step in the second functional, once it is predicted to gain under 4 meV more in the first or 8 meV in the second, and that gain is counted. One that runs out of steps may have up to 50 meV left. The size correction (after Kumagai and Oba) uses a static permittivity of 8.0 to 14.4 by axis. Of three sites it is on the one that is lowest at a charge of +1, by 0.90 and 1.35 eV in PBEsol. Its other charges were started only there, and on another site its levels may differ. Of the four sites that O has, only three were calculated.", "Aligned by the mean electrostatic potential, HSE06's valence-band top lies 0.77 eV below r²SCAN's, and its conduction-band bottom 0.38 eV above r²SCAN's, whose gap is 3.52 eV with the supercell's settings. Unless it is said below, a deep level stays put while those edges move, so its depth changes by that edge's shift.", "The formation energies and levels are from single points in our DFT code with r²SCAN, at the same k-point, on the structures that VASP relaxed: the perfect cell's and the defect's at a charge of +1, and also as the trapped electron distorts it. The elements' energies are our DFT code's too, as the chemical potentials are. The structures, the spins, the orbitals that decide which states count and the relaxation that follows a capture are VASP's. So are r²SCAN's own gap and band edges above, and the energy by which the perfect crystal traps a carrier, which therefore compares only roughly with the energies here.", "At the level (+1/0) the electron is localised on a single Nb (one with 1 F and 5 O neighbours). Its energy is taken from the orbital that it fills, in the distorted cell with that orbital empty, since r²SCAN would spread it out, and moves with the conduction-band bottom from r²SCAN to HSE06. It isn't known whether the defect can turn negative, since no starting structure put a second electron into the first one's distortion.", "At a charge of +1, it has 2 Al at 2.08 Å, 1 Nb at 2.20 Å and 2 O at 2.47 Å, where O had 2 Al at 1.93 Å, 1 Nb at 2.00 Å and 2 O at 2.47 Å. At a charge of 0 the defect has the localised electron. 77% of its orbital is on one Nb, with 9% on one O nearby. The Nb's 5 bonds to O, of 1.78 to 2.53 Å, lengthen by between 0.00 and 0.13 Å, and its bond to F, of 2.20 Å, shortens by 0.01 Å.", "These energies put the crystal 24 meV per atom above its competing phases of other formulas, which is within the functional's error, so it is taken as level with them, which narrows the chemical potentials' range or fixes them.", "At a charge of 0 the defect can capture a hole from the valence-band top, which frees 3.71 eV. The atoms then move, by 1.5 amu^½ Å in mass-weighted distance, and give 0.95 eV to phonons, so the emission peaks at 2.77 eV. Of that relaxation, 0.30 eV is the correction for the cell's size, mostly for the ions' polarisation beyond it. The motion and its forces are only those within the cell. By the forces that set off that motion, the phonons' mean energy is 87 meV, and so the Huang–Rhys factor is 11. That makes the band 0.68 eV wide at half its height in the cold, and 0.70 eV at 300 K. The two states' parabolas cross 2.0 eV up, which is the classical barrier to capture without light. Any error in HSE06's gap passes into these energies. Stiff modes rule the phonons' mean energy, so the Huang–Rhys factor is a lower bound. The hole is taken from its band's edge, though by this method it first traps itself in this crystal, by 0.95 eV, which would lower the zero-phonon line by as much. In our tests in GaN, this method's emission peaks were 0.15 to 0.9 eV too low.", "At a charge of −1 the extra electrons spread widely from each of the search's usual starting structures that settled in PBEsol, whose conduction band lies too low. So four distorted starting structures were relaxed again at a k-point where that band lies 0.21 eV higher. None gave a settled structure with those electrons localised in the gap. A DX centre isn't ruled out.", "By this method an electron also traps itself in the perfect crystal, by 0.42 eV, so no more than the rest of its depth binds it to the defect.", "F₂ and O₂ are taken as no richer than at 1000 K and 1 bar, and all else is at 0 K. With the Fermi level less than 3.30 eV above the valence-band top its energy is below zero, so it would form until it had pushed the Fermi level back.", "The remaining notes are on the crystal's structure and ground state.", "The crystal lies 51 meV per atom above another structure of this formula, one from the Materials Project in space group C2/m too but with its atoms arranged differently."]}, "run_times": {"this_property": ["Our DFT code, r²SCAN single point (12 atoms, 72 k-points): 9 s on 4 vCPUs (AMD EPYC).", "Our DFT code, HSE06 single point with band energies (12 atoms, 36 k-points, bands at 4 k-points): 29 s on 16 vCPUs (AMD EPYC).", "Our DFT code, r²SCAN single point with band energies (12 atoms, 128 k-points, bands at 4 k-points): 12 s on 4 vCPUs (AMD EPYC).", "Our DFT code, r²SCAN DFPT Γ-point phonons, permittivity and Born charges with their ground state (12 atoms, 72 k-points, further k-points of its own for the field's response): 18 s on 16 vCPUs (AMD EPYC).", "pydefect, finite-size charge corrections, 15 runs: 2 to 4 s each on 4 vCPUs (AMD EPYC), summing to 40 s.", "Our DFT code, r²SCAN single point, 3 runs (96 atoms, 1 k-point): from 18 s to 23 s (charged cell) on 4 vCPUs (Intel Xeon), summing to 63 s.", "Our DFT code, r²SCAN single point with band energies (12 atoms, 128 k-points, bands at 18 k-points): 12 s on 4 vCPUs (Intel Xeon).", "Its runs, timed or not, include those on the perfect crystal, and any on an element, but not those behind its hull of competing phases."]}}